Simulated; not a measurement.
{"formula": "C10H16ClCuN4S2", "space_group": "C2/c", "property": "electric field gradients and quadrupole couplings", "method": {"name": "r²SCAN+rVV10", "program": "dft", "known_error": "In our tests on 74 crystals, 83 quadrupole couplings of various elements lay typically 10% from the measured ones, and within 25% four times in five, though small ones can be far off."}, "notes": ["The gradients are for atoms at rest. Vzz is the tensor's principal value of largest size. A coupling is the size of eQVzz/h, for the isotope's tabulated quadrupole moment Q (Stone, IAEA, INDC(NDS)-0833, 2021). A site's number counts its element's sites in the structure's order.", "Our tests had no ²H, and no ¹⁴N in a molecule. Where water or a CH₃, NH₃ or NH₄ group turns, a measured coupling is an average, and can be far smaller.", "The remaining notes are on the crystal's structure and ground state.", "r²SCAN binds monovalent Cu in halides too weakly against divalent Cu and the metal, by 0.3 to 0.5 eV for each Cu atom in our tests against measurement. So it makes the real CuCl, CuBr and CuI unstable, and halides with less Cu too stable.", "r²SCAN+rVV10 puts Cu's and Ag's filled d levels too high, so such a compound's gap is typically 0.6 to 1.1 eV too narrow, and can close."], "structure": {"cell": {"a": 10.024, "b": 9.302, "c": 15.852, "beta": 104.31}, "sites": [["N", "8f", 0.0582, 0.1854, 0.4944], ["N", "8f", 0.2187, 0.1279, 0.6083], ["H", "8f", 0.0374, 0.3689, 0.0709], ["H", "8f", 0.0824, 0.2004, 0.1248], ["H", "8f", 0.1175, 0.0462, 0.4018], ["H", "8f", 0.1107, 0.4493, 0.3025], ["H", "8f", 0.1479, 0.248, 0.0339], ["H", "8f", 0.1506, 0.2647, 0.2876], ["H", "8f", 0.1759, 0.4723, 0.9511], ["H", "8f", 0.2484, 0.0941, 0.7421], ["Cu", "4e", 0, 0.7768, 0.25], ["C", "8f", 0.0595, 0.2556, 0.0622], ["C", "8f", 0.1072, 0.2134, 0.5805], ["C", "8f", 0.1396, 0.0834, 0.4684], ["C", "8f", 0.1929, 0.3722, 0.3041], ["C", "8f", 0.2398, 0.0475, 0.5397], ["S", "8f", 0.0459, 0.3384, 0.6401], ["Cl", "4e", 0, 0.0183, 0.25]], "relaxed_in": "r²SCAN+rVV10", "starting_structure": "a measured one from the Crystallography Open Database"}, "values": {"sites": {"N1": {"Vzz_1e21_V_per_m2": -5.78, "asymmetry": 0.07, "isotope": "14N", "quadrupole_coupling_size_MHz": 2.85, "highest_NQR_line_MHz": 2.19}, "N2": {"Vzz_1e21_V_per_m2": -5.58, "asymmetry": 0.06, "isotope": "14N", "quadrupole_coupling_size_MHz": 2.76, "highest_NQR_line_MHz": 2.11}, "H1": {"Vzz_1e21_V_per_m2": 2.66, "asymmetry": 0.07, "isotope": "2H", "quadrupole_coupling_size_MHz": 0.184, "highest_NQR_line_MHz": 0.141}, "H2": {"Vzz_1e21_V_per_m2": 2.69, "asymmetry": 0.08, "isotope": "2H", "quadrupole_coupling_size_MHz": 0.186, "highest_NQR_line_MHz": 0.143}, "H3": {"Vzz_1e21_V_per_m2": 2.72, "asymmetry": 0.11, "isotope": "2H", "quadrupole_coupling_size_MHz": 0.188, "highest_NQR_line_MHz": 0.146}, "H4": {"Vzz_1e21_V_per_m2": 2.79, "asymmetry": 0.1, "isotope": "2H", "quadrupole_coupling_size_MHz": 0.193, "highest_NQR_line_MHz": 0.149}, "H5": {"Vzz_1e21_V_per_m2": 2.78, "asymmetry": 0.07, "isotope": "2H", "quadrupole_coupling_size_MHz": 0.192, "highest_NQR_line_MHz": 0.148}, "H6": {"Vzz_1e21_V_per_m2": 2.63, "asymmetry": 0.09, "isotope": "2H", "quadrupole_coupling_size_MHz": 0.182, "highest_NQR_line_MHz": 0.14}, "H7": {"Vzz_1e21_V_per_m2": 2.81, "asymmetry": 0.11, "isotope": "2H", "quadrupole_coupling_size_MHz": 0.194, "highest_NQR_line_MHz": 0.151}, "H8": {"Vzz_1e21_V_per_m2": 2.67, "asymmetry": 0.08, "isotope": "2H", "quadrupole_coupling_size_MHz": 0.184, "highest_NQR_line_MHz": 0.142}, "Cu": {"Vzz_1e21_V_per_m2": 8.93, "asymmetry": 0.28, "Vzz_axis": "at 88° to its shortest bond (to S)", "isotope": "63Cu", "quadrupole_coupling_size_MHz": 47.5, "highest_NQR_line_MHz": 24.1}, "C1": {"Vzz_1e21_V_per_m2": 3.72, "asymmetry": 0.09}, "C2": {"Vzz_1e21_V_per_m2": -0.84, "asymmetry": 0.67}, "C3": {"Vzz_1e21_V_per_m2": -2.7, "asymmetry": 0.45}, "C4": {"Vzz_1e21_V_per_m2": 3.9, "asymmetry": 0.07}, "C5": {"Vzz_1e21_V_per_m2": -2.47, "asymmetry": 0.6}, "S": {"Vzz_1e21_V_per_m2": 21.9, "asymmetry": 0.47, "isotope": "33S", "quadrupole_coupling_size_MHz": 36.7, "highest_NQR_line_MHz": 19.0}, "Cl": {"Vzz_1e21_V_per_m2": 8.09, "asymmetry": 0.22, "isotope": "35Cl", "quadrupole_coupling_size_MHz": 16.0, "highest_NQR_line_MHz": 8.06}}}, "ground_state": {"method": "r²SCAN+rVV10", "program": "dft", "energy_above_hull_meV_per_atom": 186, "magnetic_order": "none"}, "notes_on_the_results": {"notes": ["By Löwdin's projections, Cu's d orbitals hold 9.81 electrons, and dxy + dx²−y² − (dxz + dyz)/2 − dz² is −0.06, with z along the axis of Vzz. These counts move charge from anions to cations, so they compare only between sites with like neighbours, and to about 0.03 electron. A positive imbalance makes Vzz more positive, but uneven p orbitals, which aren't counted, often outweigh it."]}, "run_times": {"this_property": ["r²SCAN+rVV10 single point with electric field gradients (68 atoms, 72 k-points): 29 s on 16 vCPUs (Intel Xeon).", "r²SCAN+rVV10 single point (68 atoms, 72 k-points): 61 s on 16 vCPUs (Intel Xeon).", "Together these used 24 vCPU-minutes."]}}